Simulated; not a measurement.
{"formula": "Hg2GePo4", "space_group": "I-4", "property": "optical response and colour of a metal", "method": {"name": "r²SCAN+rVV10", "program": "dft", "known_error": "In our tests on 21 metals, its reflectance near 633 nm missed the measured one by 4 percentage points in the median, but by 19 to 28 in copper, TiN and AuAl₂, and in an earlier test by 38 in VN."}, "notes": ["The spectrum is that of independent particles, without local fields or spin–orbit coupling. The free electrons' damping isn't calculated, but taken as 0.1 eV. The transitions between bands are smeared by 0.1 eV, and their lifetimes, which would smooth peaks and dips, are left out.", "A reflectance is a flat surface's at normal incidence, and the colour is that of its mirror reflection in daylight. They and ε are means over polarisations. The film is free-standing and has that mean ε, and the sunlight is AM1.5G. The sphere is far smaller than the wavelength, and a value for a range is a mean over photon energy. The dip is the lowest clear local minimum from 390 to 750 nm, and its place is only rough.", "The remaining notes are on the crystal's structure and ground state.", "Nearly all the compounds of Po from which the hull is built are copies of like elements' compounds, so a missing competing phase is likelier than usual."], "caution": "Some of these results are doubtful; see the notes after them.", "values": {"unscreened_plasma_energy_of_free_electrons_eV": null, "polarisation_of_plasmon_and_onset": "none, as they are those of the mean ε", "lowest_plasmon_eV": null, "interband_onset_eV": null, "reflectance_percent": {"450 nm": 44, "550 nm": 48, "633 nm": 46, "650 nm": 45}, "permittivity_at_633_nm": {"ε1": 11, "ε2": 17}, "dip_in_reflectance": {"wavelength_nm": 420, "reflectance_percent": 39}, "interband_ε2": {"0.5 eV": 4.0, "0.75 eV": 4.4, "1 eV": 7.7, "1.25 eV": 18, "1.5 eV": 19, "2 eV": 17, "3 eV": 11, "5 eV": 7.6}, "colour_CIELAB": {"L*": 74, "a*": -2, "b*": 5, "C*": 5}, "sunlight_absorbed_by_an_opaque_piece_percent": 54, "daylight_through_a_10_nm_film_percent": 25, "width_of_hyperbolic_range_eV": 0.0, "absorption_of_a_small_sphere_in_water_um2_per_um3": {"400 to 700 nm": 13, "700 to 1350 nm": 3.2}, "mean_interband_ε2_from_800_to_2500_nm": 11}, "structure": {"cell": {"a": 6.307, "c": 12.375}, "sites": [["Hg", "2a", 0, 0, 0], ["Hg", "2c", 0, 0.5, 0.25], ["Ge", "2b", 0, 0, 0.5], ["Po", "8g", 0.1958, 0.2715, 0.6379]], "relaxed_in": "r²SCAN+rVV10", "starting_structure": "a guess, made by putting other elements into another crystal's structure, with its cell estimated from like compounds, by learned potentials and a fit to DFT's volumes"}, "ground_state": {"method": "r²SCAN+rVV10", "program": "dft", "energy_above_hull_meV_per_atom": 25, "magnetic_order": "none"}, "notes_on_the_results": {"notes": ["In this method it is a semimetal, whose few free carriers depend on how the Fermi level is smeared. Their plasma energy comes out about 0.3 eV (0.3 across c and 0.2 along c), which is too rough to count as a value, and the plasmon gets none either.", "Up to 8 eV, the mean ε₂ of the transitions between bands has a local peak of 21 at 1.4 eV. It is already over 1 at 0.3 eV, the lowest energy that is looked at, so no onset is given.", "The absorption of a small sphere of it in water has no strong, clear peak between 0.5 and 5 eV, but rises to 63 μm² per μm³ by 5 eV. The sphere's plasmon needs ε₁ near −3.5 and a small ε₂.", "From 4.26 eV to 4.75 eV, ε₁ is negative for one polarisation and positive for another, and that is the widest of several such stretches. But to count as hyperbolic it has to be larger in size than ε₂ in both, and no such range is 0.05 eV wide. Within that stretch it comes nearest at 4.29 eV, where ε is −0.43 + 8.1i across c and 0.45 + 7.3i along c.", "The remaining notes are on the crystal's structure and ground state.", "The ground state's bands, in r²SCAN+rVV10, touch or overlap only slightly, and that functional can close a real gap.", "Spin–orbit coupling takes the ground state's density of states at the Fermi level from 0.01 to 0.07 per eV per atom."]}, "run_times": {"this_property": ["r²SCAN+rVV10 single point with independent-particle optics (7 atoms, 245 k-points, 66 empty bands, k·p interpolation between the k-points): 28 min on 16 vCPUs (Intel Xeon)."]}}